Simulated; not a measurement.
{"formula": "NaEuAg2In4", "space_group": "Amm2", "property": "Mössbauer parameters", "of": {"nucleus": "151Eu"}, "method": {"name": "r²SCAN", "program": "dft", "known_error": "In our tests its isomer shifts missed 26 measured ones by 1.3 mm/s on average, of a range of 14."}, "notes": ["The parameters are for atoms at rest. Velocities are for the γ ray of 21.54 keV. The coupling is eQVzz, for the ground level's tabulated quadrupole moment Q of +903 mb (Stone, IAEA, INDC(NDS)-0833, 2021).", "The isomer shift is against EuF₃, from the density at the nucleus by a straight line that is fitted to the measured shifts of 26 sites. It spreads the shifts of Eu(II) about half as widely again as they are measured. For Eu(III) it has held only in oxides and a fluoride. Beside Cl and Br, r²SCAN left that ion partly divalent, and its shift 4 mm/s too low. We haven't compared this nucleus's calculated couplings with measured ones.", "Spin–orbit coupling is left out, which can move the gradients at and beside Eu and In. In our tests it moved some heavy elements' by next to nothing, and Bi's in Bi₂Se₃ by over half.", "The gradients are those of the magnetic state, whose order, uneven filling of the orbitals or slight distortion can give a site a gradient or an asymmetry that the structure's symmetry forbids.", "In a metal, Eu that is really trivalent or of intermediate valence can come out too nearly divalent, with a shift that is several mm/s too low.", "The remaining notes are on the crystal's structure and ground state.", "r²SCAN puts Eu's filled 4f levels too high, which narrows the gap of a compound of divalent Eu or closes it, and its volume can be 5% too small.", "r²SCAN can choose the wrong magnetic order in a metal."], "caution": "The crystal's structure or ground state is in some doubt; see the notes after the results.", "structure": {"cell": {"a": 7.714, "b": 4.678, "c": 10.797}, "sites": [["Na", "2a", 0, 0, 0], ["Eu", "2b", 0.5, 0, 0.1469], ["Ag", "2a", 0, 0, 0.2834], ["Ag", "2b", 0.5, 0, 0.8579], ["In", "4c", 0.1926, 0, 0.7113], ["In", "4c", 0.2986, 0, 0.4366]], "relaxed_in": "r²SCAN", "starting_structure": "a calculated one from the Open Quantum Materials Database"}, "values": {"sites": {"Eu": {"isomer_shift_mm_per_s": -9.8, "quadrupole_coupling_mm_per_s": 8.95, "Vzz_1e21_V_per_m2": 7.12, "asymmetry": 0.14, "Vzz_axis": "along a"}}}, "ground_state": {"method": "r²SCAN", "program": "dft", "energy_above_hull_meV_per_atom": 17, "magnetic_order": "ferromagnetic", "kind_of_order_is_decided_in_this_method": false}, "notes_on_the_results": {"notes": ["No hyperfine field is given, since in our tests at Eu and Gd its contact part was 3 to 8 times the whole measured field.", "The remaining notes are on the crystal's structure and ground state.", "The magnetic order is undecided, since the lowest states are too close to rank with confidence."]}, "run_times": {"this_property": ["r²SCAN single point with electric field gradients, 2 runs (8 atoms, spin-polarised): 86 s (960 k-points) and 3.1 min (2,240 k-points) on 16 vCPUs (Intel Xeon)."]}}